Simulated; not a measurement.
{"formula": "CsMgNpF6", "space_group": "Imma", "property": "Bader charges", "method": {"name": "r²SCAN+U (U = 1 eV on Np), with Bader's analysis of the density", "program": "our DFT code", "known_error": "In our tests on over 100 crystals, our DFT code's and VASP's mean charges of an element differed by 0.01 e in the median, and by about 0.3 e at most, in perchlorates, where our DFT code's match a calculation with all the electrons."}, "notes": ["Sites are numbered by element in the order of the structure's list, and are given only where an element's atoms differ by 0.05 e or more.", "A Bader charge is not an oxidation state: in a salt it's usually smaller, and in an alloy it also counts how the atoms share the space.", "Our own script averages the atoms' charges, and gives any maximum of the density on a bond between two like atoms of a non-metal or metalloid to those atoms.", "The values leave out spin–orbit coupling.", "The remaining notes are on the crystal's structure and ground state.", "The ground state's moments on neptunium are the spins alone, without the orbital moments that spin–orbit coupling brings. The real moments on neptunium, and their order, may be quite different, or they may vanish.", "With spin–orbit coupling a gap in r²SCAN+U is usually too narrow, so it needn't be nearer the real one than the gap without.", "r²SCAN+U can choose the wrong magnetic order, or give one to a crystal that really has none."], "values": {"mean_charges_e": {"Cs": 0.93, "Mg": 1.79, "Np": 2.36, "F": -0.85}, "charges_of_unlike_sites_e": {"F1": -0.88, "F2": -0.81, "F3": -0.85}, "mean_basin_volumes_Å3": {"Cs": 35.0, "Mg": 4.5, "Np": 19.1, "F": 15.6}}, "structure": {"cell": {"a": 7.428, "b": 8.056, "c": 10.237}, "sites": [["Cs", "4e", 0, 0.25, 0.5885], ["Mg", "4c", 0.25, 0.25, 0.25], ["Np", "4a", 0, 0, 0], ["F", "4e", 0, 0.25, 0.1801], ["F", "4e", 0, 0.25, 0.8826], ["F", "16j", 0.2333, 0.0716, 0.3834]], "relaxed_in": "r²SCAN+U (U = 1 eV on Np)", "starting_structure": "a calculated one from the Alexandria database"}, "ground_state": {"method": "r²SCAN+U", "program": "our DFT code", "energy_above_hull_meV_per_atom": 69, "magnetic_order": "antiferromagnetic"}, "run_times": {"this_property": ["Our DFT code, r²SCAN+U single point with Bader charges (18 atoms, 5×5×5 k-mesh, spin-polarised): 62 s on 16 vCPUs (Intel Xeon)."]}}